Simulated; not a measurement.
{"formula": "LiPuO2(AsO4)", "space_group": "P-1", "property": "Bader charges", "method": {"name": "r²SCAN, with Bader's analysis of the density", "program": "our DFT code", "known_error": "In our tests on over 100 crystals, our DFT code's and VASP's mean charges of an element differed by 0.01 e in the median, and by about 0.3 e at most, in perchlorates, where our DFT code's match a calculation with all the electrons."}, "notes": ["Sites are numbered by element in the order of the structure's list, and are given only where an element's atoms differ by 0.05 e or more.", "A Bader charge is not an oxidation state: in a salt it's usually smaller, and in an alloy it also counts how the atoms share the space.", "Our own script averages the atoms' charges, and gives any maximum of the density on a bond between two like atoms of a non-metal or metalloid to those atoms.", "The values leave out spin–orbit coupling.", "The remaining notes are on the crystal's structure and ground state.", "A partly filled 5f shell has several states in r²SCAN, and a calculation can end in one that is up to 0.1 eV per atom above the lowest, with another gap and another ranking of the magnetic orders.", "r²SCAN puts the filled 5f levels of plutonium too high and the empty ones too low, so the real gap may be much wider than r²SCAN's, as it was by 1.5 to 2 eV in our tests of three dioxides.", "With spin–orbit coupling a gap in r²SCAN is usually too narrow, so it needn't be nearer the real one than the gap without.", "r²SCAN can choose the wrong magnetic order, or give one to a crystal that really has none."], "caution": "The crystal's structure or ground state is in some doubt; see the notes after the results.", "values": {"mean_charges_e": {"Li": 0.92, "Pu": 2.79, "As": 2.85, "O": -1.09}, "charges_of_unlike_sites_e": {"Pu1": 2.76, "Pu2": 2.81, "O1": -0.83, "O2": -1.23, "O3": -0.79, "O4": -1.24, "O5": -1.24, "O6": -1.21}, "mean_basin_volumes_Å3": {"Li": 3.4, "Pu": 14.8, "As": 7.7, "O": 16.7}}, "structure": {"cell": {"a": 5.012, "b": 5.243, "c": 10.169, "alpha": 90.16, "beta": 97.1, "gamma": 105.61}, "sites": [["Li", "2i", 0.0525, 0.4504, 0.767], ["Pu", "1a", 0, 0, 0], ["Pu", "1h", 0.5, 0.5, 0.5], ["As", "2i", 0.4266, 0.0287, 0.7443], ["O", "2i", 0.178, 0.4785, 0.4031], ["O", "2i", 0.1995, 0.835, 0.8381], ["O", "2i", 0.251, 0.3018, 0.992], ["O", "2i", 0.2578, 0.8374, 0.1652], ["O", "2i", 0.2965, 0.2741, 0.6796], ["O", "2i", 0.4588, 0.8388, 0.6185]], "relaxed_in": "r²SCAN", "starting_structure": "a guess, made by putting other elements into another crystal's structure, and relaxing or resizing it with learned potentials"}, "ground_state": {"method": "r²SCAN", "program": "our DFT code", "energy_above_hull_meV_per_atom": 0, "magnetic_order": "ferromagnetic", "kind_of_order_is_decided_in_this_method": false}, "notes_on_the_results": {"notes": ["The remaining notes are on the crystal's structure and ground state.", "The ground state's moments on plutonium are the spins alone, without the orbital moments that spin–orbit coupling brings. The real moments on plutonium, and their order, may be quite different, or they may vanish.", "The magnetic order is undecided, since the lowest states are too close to rank with confidence.", "The gap depends on the order: in r²SCAN and on the same k-points, another state, with opposed spins and no net moment, has a gap that is 0.08 eV wider."]}, "run_times": {"this_property": ["Our DFT code, r²SCAN single point with Bader charges (18 atoms, 168 k-points, spin-polarised): 2.1 min on 16 vCPUs (Intel Xeon)."]}}